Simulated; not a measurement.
{"formula": "TaMo6", "space_group": "C2/m", "property": "Bader charges", "method": {"name": "r²SCAN, with Bader's analysis of the density", "program": "our DFT code", "known_error": "In our tests on over 100 crystals, our DFT code's and VASP's mean charges of an element differed by 0.01 e in the median, and by about 0.3 e at most, in perchlorates, where our DFT code's match a calculation with all the electrons."}, "notes": ["Sites are numbered by element in the order of the structure's list, and are given only where an element's atoms differ by 0.05 e or more.", "A Bader charge is not an oxidation state: in a salt it's usually smaller, and in an alloy it also counts how the atoms share the space.", "Our own script averages the atoms' charges, and gives any maximum of the density on a bond between two like atoms of a non-metal or metalloid to those atoms.", "Electrons between the atoms, as in an electride, count as an atom's unless the density has a maximum there.", "The values leave out spin–orbit coupling."], "caution": "The crystal's structure or ground state is in some doubt; see the notes after the results.", "values": {"mean_charges_e": {"Ta": 0.61, "Mo": -0.1}, "charges_of_unlike_sites_e": {"Mo1": -0.07, "Mo2": -0.09, "Mo3": -0.14}, "mean_basin_volumes_Å3": {"Ta": 14.9, "Mo": 16.1}}, "structure": {"cell": {"a": 9.51, "b": 4.483, "c": 5.255, "beta": 95.65}, "sites": [["Ta", "2a", 0, 0, 0], ["Mo", "4i", 0.1434, 0, 0.5671], ["Mo", "4i", 0.2873, 0, 0.1422], ["Mo", "4i", 0.4281, 0, 0.7108]], "relaxed_in": "r²SCAN", "starting_structure": "a calculated one from the Alexandria database"}, "ground_state": {"method": "r²SCAN", "program": "our DFT code", "energy_above_hull_meV_per_atom": 6, "magnetic_order": "none"}, "notes_on_the_results": {"notes": ["The remaining notes are on the crystal's structure and ground state.", "Another structure of this formula, one from Alexandria in space group I4/mmm, lies 6 meV per atom below the crystal."]}, "run_times": {"this_property": ["Our DFT code, r²SCAN single point with Bader charges (7 atoms, 864 k-points): 17 s on 16 vCPUs (Intel Xeon)."]}}